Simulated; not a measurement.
{"formula": "ZnSnAs2", "space_group": "I-42d", "property": "relaxed structure and ground state", "method": {"name": "OFR2", "program": "VASP 6.6.1", "in_general": "The crystal is relaxed with density functional theory in VASP, a plane-wave PAW code, using OFR2, a meta-GGA functional that takes the density's Laplacian in place of the orbitals' kinetic energy, with spin. DFT starts from a learned potential's guess (PET-MAD or PET-OMat) where that lies near the starting structure, and from the starting structure too where the guess goes far. A few collinear magnetic orders are tried wherever a moment survives, and the relaxation keeps the starting symmetry unless such an order lowers it. All this is at 0 K, for perfectly ordered crystals, without zero-point energy, spin–orbit coupling, a Hubbard U or long-range dispersion forces. VASP gives the energies, forces and stresses, and our own optimiser moves the atoms and the cell, with the stress corrected for the finite cutoff. In our tests 14 of 17 magnets with up to four atoms gave a result, for 4 to 38 core-hours each, and most larger ones hadn't after three hours on 16 CPUs. Its stress missed its energy's slope by enough to move the volumes of elemental H, Mn and Fe by 4 to 5%, and its forces on Zr were noisy by up to 0.08 eV/Å. Two elements that it doesn't take here converged in it to energies that seem too low by over 0.1 eV per atom, and a compound could do the same.", "caveats": ["In our tests this functional took one or more elements, which it isn't run on, to energies that seem too low by over 0.1 eV per atom. A compound could do the same."]}, "structure": {"cell": {"a": 5.824, "c": 11.696}, "sites": [["Zn", "4a", 0, 0, 0], ["Sn", "4b", 0, 0, 0.5], ["As", "8d", 0.2248, 0.25, 0.125]], "relaxed_in": "OFR2", "starting_structure": "a measured one from the Crystallography Open Database", "before_relaxation": {"space_group": "I-42d", "cell": {"a": 5.851, "c": 11.702}, "sites": [["Zn", "4a", 0, 0, 0], ["Sn", "4b", 0, 0, 0.5], ["As", "8d", 0.237, 0.25, 0.125]]}}, "values": {"volume_Å3_per_atom": 24.79, "density_g_per_cm3": 5.59, "formation_energy_eV_per_atom": -0.219, "band_gap_eV": 0.15, "least_direct_gap_eV": 0.15, "magnetic_order": "none"}, "measured": ["Measured at an unlisted temperature: a = 5.851 Å and c = 11.702 Å (Pfister, Acta Crystallographica 16, 153, 1963; COD 2310651). The relaxed volume is 1.0% smaller. In the measured cell, the relaxed fractional coordinates put every atom within 0.08 Å of its measured place."], "notes_on_the_results": {"notes": ["Relaxed ZnSnAs₂: space group I-42d, 8 atoms in the primitive cell, 24.79 Å³ per atom, 5.59 g/cm³", "Neighbours: Zn has 4 As at 2.44 Å [ZnAs₄ tetrahedron]. Sn has 4 As at 2.61 Å [SnAs₄ tetrahedron]. As has 2 Zn at 2.44 Å and 2 Sn at 2.61 Å.", "Formation energy: −0.219 eV per atom, from hcp Zn (space group P6_3/mmc), grey Sn (space group Fd-3m) and grey As (space group R-3m).", "Magnetism: no moments survive from a start with parallel spins.", "Band gap (OFR2): 0.15 eV, direct, at Γ."]}, "run_times": {"this_calculation": ["VASP, OFR2 single point, 3 runs (8 atoms): from 2.6 min (32 k-points, spin-polarised, light settings) to 4.5 min (128 k-points) on 4 vCPUs (AMD EPYC), summing to 11 min.", "The learned potential PET-OMat, finite-difference Hessian to precondition DFT's relaxation (8 atoms): 10 s on 4 vCPUs (AMD EPYC).", "VASP, OFR2 relaxation (8 atoms, 5×5×5 k-mesh, 2 steps): 3.8 min on 16 vCPUs (AMD EPYC).", "VASP, OFR2 single point with band energies (8 atoms, 5×5×5 k-mesh, bands at 73 k-points): 3.9 min on 16 vCPUs (AMD EPYC).", "Together these used 2.8 vCPU-hours."]}}